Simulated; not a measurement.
{"formula": "Cu3Ag", "space_group": "C2/m", "property": "plasma frequency and Fermi velocity", "method": {"name": "r²SCAN", "program": "The DFT code and BoltzTraP2 26.3.1", "known_error": "In our tests on 28 metals, its plasma frequencies missed the measured ones by 13% in the median and were mostly too high, most of all in the magnets Fe and FeSn, at 1.7 and 2.6 times the measured."}, "notes": ["BoltzTraP2 interpolated the bands from 11644 irreducible k-points. The sums over the Fermi surface are at 300 K, without spin–orbit coupling. The plasma frequency is Drude's, unscreened. All electrons are taken to have one mean free path λ, which isn't calculated. Correlations that make electrons heavier are left out."], "caution": "The crystal's structure or ground state is in some doubt; see the notes after the results.", "values": {"plasma_frequency_eV": 8.38, "rms_fermi_velocity_1e5_m_per_s": 11.2, "resistivity_times_mean_free_path_1e-16_ohm_m2": 7.96, "lowest_plasma_frequency_eV": 8.15, "highest_plasma_frequency_eV": 8.52, "resistivity_times_mean_free_path_along_best_axis_1e-16_ohm_m2": 7.49, "resistivity_times_mean_free_path_along_worst_axis_1e-16_ohm_m2": 8.58}, "structure": {"cell": {"a": 10.943, "b": 2.701, "c": 8.903, "beta": 128.02}, "sites": [["Cu", "4i", 0.0657, 0, 0.1763], ["Cu", "4i", 0.2057, 0, 0.5751], ["Cu", "4i", 0.3193, 0, 0.945], ["Ag", "4i", 0.4412, 0, 0.3108]], "relaxed_in": "r²SCAN", "starting_structure": "a calculated one from the Open Quantum Materials Database"}, "ground_state": {"method": "r²SCAN", "program": "dft", "energy_above_hull_meV_per_atom": 88, "magnetic_order": "none"}, "notes_on_the_results": {"notes": ["The plasma frequency is 8.52 eV along b, 8.46 at 10° from the normal to the ab plane and 8.15 at 10° from a, with a root mean square of 8.38. On their own k-mesh, these sums have 0.28 states per eV and atom at the Fermi level.", "The resistivity times λ is 7.49 × 10⁻¹⁶ Ω m² along b, 7.88 at 7° from the normal to the ab plane and 8.58 at 7° from a, with a harmonic mean of 7.96.", "The remaining notes are on the crystal's structure and ground state.", "Another structure of this formula, one from OQMD in space group P4/nmm, lies 31 meV per atom below the crystal."]}, "run_times": {"this_property": ["r²SCAN single point with band energies, 25 runs (8 atoms, 450 k-points): from 11 s (bands at 205 k-points) to 25 s (bands at 970 k-points) on 16 vCPUs, summing to 6.9 min.", "BoltzTraP2, band interpolation and Boltzmann transport, 3 runs (8 atoms, 6 bands): from 14 s (205 irreducible k-points) to 27 s (1,513 irreducible k-points) on 4 vCPUs (AMD EPYC), summing to 57 s.", "BoltzTraP2, band interpolation and Boltzmann transport, 2 runs (8 atoms, 6 bands): 51 s (3,946 irreducible k-points) and 6.8 min (11,644 irreducible k-points) on 32 vCPUs (AMD EPYC).", "Together these used 5.9 vCPU-hours."]}}